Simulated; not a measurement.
{"step": "cyclo[C(CH3)CH2CH2CH2CH]* → cyclo[C(CH3)CH2CH2CHCH]* + H*", "face": "Ru(0001)", "about": "Part of a network of reactions for the thermal atomic layer deposition of Ru on itself. The slab was cut from the crystal at rev-vdW-DF2's lattice (a = 2.711, c = 4.276 Å), and is 6.4 Å thick, with its lowest 50% of atoms held. In rev-vdW-DF2's tests of this slab with Cl, CO and an adatom, a finer k-mesh than the energies' moved an energy of adsorption by up to 0.01 eV (0.5%), a wider cell (where the site was the same) by 0.01 eV (0.6%), and more held layers by 0.07 eV (3.3%), where the percentages are of those energies' mean size.", "method": "Plane-wave PAW DFT in our DFT code. rev-vdW-DF2 made the structures and vibrations, from starts that learned potentials proposed, and r²SCAN+rVV10, optB88-vdW and RPBE are single points on those structures. optB88-vdW is close kin to rev-vdW-DF2, so their agreement shows little, and RPBE has no dispersion, so it binds large fragments too weakly. A star marks what is adsorbed. Each fragment is alone in its cell on a clean face, where a film that grows is crowded and rough. Energies are electronic, with no zero-point energy unless they say so. The slab is Ru64, with its lowest 32 atoms held, in a cell of 1.02 nm² by 25 Å, with a dipole correction. Its k-mesh is 2×2 shifted for structures and 3×3 shifted for energies, which are extrapolated from a Gaussian smearing of 0.2 eV. Each energy had a search for lower electronic states. rev-vdW-DF2's also tested for a magnet, and the other methods have spin only where it found one. Wavenumbers are with the slab held still, so by the reduced mass the stretch of a bond to one of its atoms is too low, by up to about half where that atom is much the lighter. Reactants and products are each at their lowest found, and apart, from runs that aren't among those timed here. Free molecules and solids were relaxed in rev-vdW-DF2 too, in cells and meshes of their own, and each method has one cutoff for them and the slab. Atoms count as bonded within 1.22 times the sum of their covalent radii plus 0.1 Å, and hollows of different stacking aren't told apart.", "search": "The learned potential PET-MAD began 18 scans and 40 guesses with the bonds half made, and refined the lowest, which it also tried at 24 other places. Another learned potential climbed from 32 copies of the lowest tops. DFT tried 4 of the lowest paths, and a lower one may exist. Moves between sites and conformers are taken to be faster than the step. One calculator jumped between all these structures, which is the likely cause of any warning on its trajectory's energy.", "known_errors": ["Against 15 barriers of small molecules on Ru, Rh, Ir and NiAl, derived from measurements (three are those of functionals that match molecular beams, one of them RPBE), the mean absolute error was 0.41 eV (46% of the mean size) in rev-vdW-DF2, 0.50 (55%) in r²SCAN+rVV10, 0.35 (39%) in optB88-vdW and 0.16 (18%) in RPBE. On average rev-vdW-DF2 put the 7 from the gas 0.56 eV (77%) too low, the 5 splittings on the surface 0.29 eV (31%) too low and the 3 recombinations 0.28 eV (22%) too high. In rev-vdW-DF2, 29 differences between them of over 0.2 eV (0.87 on average) were 58% off, and 86% had the right sign. So rev-vdW-DF2 missed our pass mark (0.2 eV and 25%, with differences under 50% off and 85% right in sign). RPBE met it. Trends between faces are barely tested. No measured case had a halogen, a precursor or a large ligand, or was on Mo or a silicide.", "A random 162 steps were searched again on PET-MAD alone, about three times as hard and from another seed. In rev-vdW-DF2 its top was over 0.1 eV lower (about 14% of a typical barrier) in 24, and that much higher in 11. Only 10 of the lower ones were converged saddles that lead to the products, and those were at most 0.5 eV lower.", "As a test of the program alone, VASP made r²SCAN+rVV10 single points on the same structures for 1099 steps of smaller fragments without spin. Its barriers differed from our DFT code's by a mean 0.004 eV (0.6% of their mean size), and by at most 0.03."], "outcome": "The top is a saddle that was converged on DFT's forces, with a negative curvature along its mode. DFT relaxations from its two sides gave the structures before and after it. Those could stop at 0.05 eV/Å, so either may be a shelf and no true minimum.", "top_above_the_reactants_eV": {"rev-vdW-DF2": 0.25, "r²SCAN+rVV10": 0.29, "optB88-vdW": 0.31, "RPBE": 0.29, "range": "0.06 eV, 21% of their mean size (0.06 eV without RPBE)"}, "top_above_the_free_molecule_eV": {"rev-vdW-DF2": -1.27, "r²SCAN+rVV10": -1.6, "optB88-vdW": -1.08, "RPBE": 0.51, "range": "2.11 eV, 189% of their mean size (0.52 eV without RPBE)", "signs": "differ, but only by RPBE's"}, "reaction_energy_eV": {"rev-vdW-DF2": -0.43, "r²SCAN+rVV10": -0.47, "optB88-vdW": -0.37, "RPBE": -0.3, "range": "0.17 eV, 43% of their mean size (0.10 eV without RPBE)", "signs": "agree"}, "rates": {"about": "By transition-state theory, at kT/h over the highest in free energy of the top and the two sides, with no tunnelling, diffusion or count of equivalent paths. Where two fragments meet, a constant is per site, and is to be multiplied by both coverages. The adsorbate's atoms vibrate harmonically on a rigid slab, with imaginary modes and those under 50 cm⁻¹ raised to that, which understates the entropy of what is loosely bound.", "°C": [200, 300, 400], "forward": {"rev-vdW-DF2_zero_point_change_to_the_top_eV": -0.13, "rev-vdW-DF2_prefactor_over_the_top_at_300_°C_per_s": "9.2e+12", "log10_rate_constant_per_s": {"rev-vdW-DF2": [11.6, 11.9, 12.1], "r²SCAN+rVV10": [11.2, 11.6, 11.8], "optB88-vdW": [10.9, 11.3, 11.6], "RPBE": [11.1, 11.5, 11.8], "range": [0.7, 0.6, 0.5], "range_without_RPBE": [0.7, 0.6, 0.5]}}, "backward": {"rev-vdW-DF2_zero_point_change_to_the_top_eV": 0.01, "rev-vdW-DF2_prefactor_over_the_top_at_300_°C_per_s": "1.4e+13", "log10_rate_constant_per_s": {"rev-vdW-DF2": [5.7, 7.0, 8.0], "r²SCAN+rVV10": [5.0, 6.5, 7.5], "optB88-vdW": [5.7, 7.0, 8.0], "RPBE": [6.7, 7.9, 8.7], "range": [1.7, 1.4, 1.2], "range_without_RPBE": [0.7, 0.5, 0.5]}}, "from_the_gas": {"about": "Of an ideal gas that is trapped at every collision, and then either leaves or takes this step, on 15 sites a nm².", "collisions_per_site_and_s_at_10_Pa": [8900.0, 8100.0, 7500.0], "log10_chance_per_collision": {"rev-vdW-DF2": [0.0, 0.0, 0.0], "r²SCAN+rVV10": [0.0, 0.0, 0.0], "optB88-vdW": [0.0, 0.0, 0.0], "RPBE": [-9.1, -8.4, -7.8], "range": [9.1, 8.4, 7.8], "range_without_RPBE": [0.0, 0.0, 0.0]}}}, "in_rev-vdW-DF2": {"apart": {"cyclo[C(CH3)CH2CH2CH2CH]*": "C to 1 Ru; C to 2 Ru; H to 1 Ru (×2)", "cyclo[C(CH3)CH2CH2CHCH]*": "C to 1 Ru (×2); C to 3 Ru; H to 1 Ru", "H*": "H to 3 Ru"}, "along_the_path": {"before": {"eV_against_the_top_on_the_structures_mesh": -0.13, "parting_C8–H9_Å": 1.18, "bonded": "C to 1 Ru (×2); C to 3 Ru; H to 1 Ru"}, "top": {"eV_against_the_top_on_the_structures_mesh": 0.0, "parting_C8–H9_Å": 1.49, "bonded": "C to 1 Ru (×2); C to 3 Ru; H to 1 Ru"}, "after": {"eV_against_the_top_on_the_structures_mesh": -0.42, "parting_C8–H9_Å": 2.35, "bonded": "C to 1 Ru (×2); C to 3 Ru; H to 3 Ru"}}, "at_the_top": {"bonds_to_the_slab_Å": {"C5–Ru(s)": [2.15], "C6–Ru(s)": [2.32, 2.43, 2.5], "C8–Ru(s)": [2.26], "H9–Ru(s)": [1.71]}, "own_bonds_Å": {"C1–C5": 1.52, "C5–C6": 1.48, "C6–C8": 1.47, "C8–C11": 1.53, "C5–C14": 1.54, "C11–C14": 1.54}, "bader_charge_e": -0.3, "bader_charges_e": {"C1": 0.03, "C5": -0.1, "C6": -0.21, "C8": -0.1, "C11": 0.05, "C14": 0.02}, "work_function_eV": {"clean": 5.3, "with_it": 4.21}, "d_band_centre_of_the_bonded_atoms_when_clean_eV": -1.46, "largest_move_of_a_slab_atom_Å": 0.1, "wavenumbers_cm-1": "842i 70 94 111 189 199 241 261 284 349 412 490 544 662 669 754 820 884 891 931 961 989 1020 1023 1049 1081 1112 1143 1164 1194 1223 1272 1288 1346 1404 1406 1422 1423 1699 2512 2611 2867 2924 2926 2970 2972 2982 3024", "structure_Å": "C1 0.00 0.00 2.98; H2 0.75 0.73 2.61; H3 -0.99 0.49 2.94; H4 0.23 -0.21 4.04; C5 0.01 -1.28 2.17; C6 1.34 -1.88 1.87; H7 2.25 -1.24 2.04; C8 1.41 -3.27 2.35; H9 1.32 -4.44 1.44; H10 2.38 -3.58 2.76; C11 0.18 -3.48 3.23; H12 0.48 -3.27 4.28; H13 -0.22 -4.51 3.20; C14 -0.83 -2.43 2.74; H15 -1.52 -2.08 3.53; H16 -1.54 -2.91 2.00; Ru(s) -0.12 -1.01 0.04; Ru(s) 1.29 -3.38 0.10; Ru(s) 2.65 -1.00 0.02"}}, "notes": ["In RPBE the reactant lies above the free molecule at this structure, so that method's rates here mean little.", "No barrier was sought between the gas and its adsorbed state."], "run_times": ["a search for a fragment's poses with the learned potential PET-MAD (80 atoms): 680 s on 16 vCPUs (Intel Xeon).", "a search for a step's saddles with the learned potential PET-MAD (80 atoms): 525 s on 16 vCPUs (AMD EPYC).", "rev-vdW-DF2 search for a saddle and its ends in our DFT code, with the learned potential PET-MAD choosing the steps, 2 runs (80 atoms): 351 to 841 s each on 16 vCPUs (AMD EPYC, Intel Xeon).", "rev-vdW-DF2 relaxation of a slab in our DFT code (64 atoms): 29 s on 16 vCPUs (AMD EPYC).", "rev-vdW-DF2 single point on a slab in our DFT code, with a search for lower electronic states, 3 runs (64 to 80 atoms): 18 to 514 s each on 16 vCPUs (AMD EPYC, Intel Xeon).", "r²SCAN+rVV10 single point on a slab in our DFT code, with a search for lower electronic states, 2 runs (64 to 80 atoms): 115 to 168 s each on 16 vCPUs (AMD EPYC).", "optB88-vdW single point on a slab in our DFT code, with a search for lower electronic states, 2 runs (64 to 80 atoms): 35 to 57 s each on 16 vCPUs (AMD EPYC).", "RPBE single point on a slab in our DFT code, with a search for lower electronic states, 2 runs (64 to 80 atoms): 31 to 74 s each on 16 vCPUs (AMD EPYC, Intel Xeon).", "searches for saddles and their ends with a learned potential, and not DFT (80 atoms): 10 s on one shared H100.", "rev-vdW-DF2 force constants of an adsorbate by finite differences in our DFT code, 3 runs (80 atoms): 412 to 2,373 s each on 16 vCPUs (AMD EPYC, Intel Xeon)."]}